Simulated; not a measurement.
{"formula": "CaBi2Se4", "space_group": "R-3m", "property": "phonon spectrum", "method": {"name": "harmonic phonons by finite displacements in r²SCAN+rVV10", "program": "The DFT code for the forces and phonopy 4.13 for the interpolation, with our own scripts for the force constants and sums", "known_error": "In our tests of r²SCAN on insulators without moments, the highest optical frequency at Γ, without any longitudinal shift, was typically 1.3% from the measured one (91 crystals) and the entropy at 298 K 1.2% (62), with nine in ten within about 6 and 4%, but one soft polar mode was 30% too low."}, "notes": ["The force constants are from frozen waves at 8 distinct wavevectors, on a superlattice that is at least 16 Å across.", "The LO–TO splitting is from Born charges and ε∞ found by perturbation theory with r²SCAN.", "The optical frequencies at Γ are without the shift of the longitudinal modes.", "The sums over the modes are given whether or not the crystal survives to each temperature, and leave out anharmonicity and thermal expansion.", "An instability between the calculated wavevectors could be missed, as could a weak one to a uniform strain.", "The Debye temperature is that of a Debye spectrum with the same mean frequency, and can lie far from the usual one, which rests on the sound waves.", "The dispersion's lines are in the reciprocal axes of the conventional cell, and run from Γ up to the wave that doubles the primitive cell. A point with * is interpolated, which is least sure for the lowest branches, and can make a real mode imaginary. At ζ = 0 the longitudinal modes have their shift for that direction.", "Wavevectors q are in the reciprocal axes of the conventional cell.", "The vibrations are calculated without spin–orbit coupling, which can shift them with such heavy atoms.", "The remaining notes are on the crystal's structure and ground state.", "The ground state's two gaps alone don't show whether spin–orbit coupling has inverted the bands.", "Without spin–orbit coupling, the gap in r²SCAN+rVV10 of a compound of Pb, Bi or Po can be far wider than the real one, as it is in PbTe and Bi₂Te₃.", "With spin–orbit coupling a gap in r²SCAN+rVV10 is usually too narrow, unless the bands are inverted, so it needn't be nearer the real one than the gap without."], "structure": {"cell": {"a": 4.159, "c": 39.674}, "sites": [["Ca", "3a", 0, 0, 0], ["Bi", "6c", 0, 0, 0.4257], ["Se", "6c", 0, 0, 0.131], ["Se", "6c", 0, 0, 0.2906]], "relaxed_in": "r²SCAN+rVV10", "starting_structure": "a calculated one from the Alexandria database"}, "values": {"has_imaginary_modes": false, "highest_frequency_cm-1": 256, "optical_frequencies_at_gamma_cm-1": [30, 30, 54, 63, 63, 105, 105, 119, 129, 129, 141, 141, 162, 175, 180, 180, 186, 229], "highest_longitudinal_frequency_at_gamma_cm-1": 256, "frequencies_at_zone_boundary_cm-1": {"q = (0, 0, 3/2)": [16, 16, 23, 28, 28, 47, 65, 65, 100, 100, 127, 135, 135, 138, 138, 161, 180, 180, 184, 185, 255], "q = (1/2, 0, 1/2)": [47, 50, 51, 52, 73, 79, 84, 96, 103, 117, 122, 127, 129, 135, 141, 152, 158, 165, 185, 187, 218], "q = (0, 1/2, 1)": [49, 50, 50, 51, 73, 82, 83, 95, 98, 118, 128, 129, 130, 132, 138, 153, 162, 162, 185, 187, 218]}, "dispersion_cm-1": {"(ζ, 0, 0)": {"ζ = 0": [0, 0, 0, 30, 30, 54, 63, 87, 105, 105, 119, 129, 141, 141, 155, 162, 175, 180, 186, 210, 229], "ζ = 3/8*": [46, 47, 49, 52, 69, 77, 79, 98, 100, 109, 117, 124, 137, 139, 147, 151, 160, 168, 184, 187, 218], "ζ = 3/4": [38, 38, 42, 49, 64, 66, 71, 100, 102, 109, 111, 127, 136, 143, 153, 156, 165, 169, 183, 198, 216], "ζ = 9/8*": [25, 28, 32, 37, 46, 50, 66, 90, 102, 110, 125, 133, 136, 141, 146, 159, 171, 179, 181, 205, 228], "ζ = 3/2": [49, 50, 50, 51, 73, 82, 83, 95, 98, 118, 128, 129, 130, 132, 138, 153, 162, 162, 185, 187, 218]}, "(ζ, ζ, 0)": {"ζ = 0": [0, 0, 0, 30, 30, 54, 63, 87, 105, 105, 119, 129, 141, 141, 155, 162, 175, 180, 186, 210, 229], "ζ = 1/6*": [41, 46, 48, 49, 60, 70, 87, 98, 101, 109, 116, 126, 129, 147, 151, 154, 160, 165, 184, 198, 212], "ζ = 1/4": [49, 50, 61, 65, 76, 77, 90, 101, 104, 114, 118, 123, 133, 142, 142, 153, 153, 156, 185, 196, 210], "ζ = 1/3*": [48, 50, 75, 76, 77, 77, 97, 98, 99, 114, 114, 132, 133, 139, 148, 150, 151, 151, 183, 204, 204], "ζ = 1/2": [49, 50, 50, 51, 73, 82, 83, 95, 98, 118, 128, 129, 130, 132, 138, 153, 162, 162, 185, 187, 218]}, "(0, 0, ζ)": {"ζ = 0": [0, 0, 0, 30, 30, 54, 63, 63, 105, 105, 126, 129, 129, 141, 141, 162, 180, 180, 183, 186, 256], "ζ = 3/8*": [6, 6, 8, 30, 30, 53, 63, 63, 104, 104, 126, 130, 130, 141, 141, 162, 180, 180, 183, 186, 256], "ζ = 3/4*": [11, 11, 15, 29, 29, 51, 64, 64, 102, 102, 126, 131, 131, 140, 140, 161, 180, 180, 183, 186, 255], "ζ = 9/8*": [14, 14, 21, 28, 28, 48, 65, 65, 100, 100, 127, 133, 133, 139, 139, 161, 180, 180, 183, 186, 255], "ζ = 3/2": [16, 16, 23, 28, 28, 47, 65, 65, 100, 100, 127, 135, 135, 138, 138, 161, 180, 180, 184, 185, 255]}}, "density_of_states": {"bin_width_cm-1": 20, "percent_of_modes": [0, 3, 15, 11, 8, 14, 13, 15, 6, 9, 5, 0, 0]}, "mean_frequency_cm-1": 117, "mean_frequency_by_element_cm-1": {"Ca": 177, "Bi": 76, "Se": 123}, "debye_temperature_of_the_mean_frequency_K": 225, "widest_gap_cm-1": 0, "zero_point_energy_meV_per_atom": 21.8, "vibrational_free_energy_meV_per_atom": {"50 K": 21, "100 K": 14, "200 K": -13, "298 K": -52, "600 K": -214, "1000 K": -490}, "vibrational_entropy_J_per_K_mol_atoms": {"50 K": 7.0, "100 K": 17.9, "200 K": 33.0, "298 K": 42.5, "600 K": 59.6, "1000 K": 72.3}, "isochoric_heat_capacity_J_per_K_mol_atoms": {"50 K": 11.5, "100 K": 19.4, "200 K": 23.3, "298 K": 24.2, "600 K": 24.7, "1000 K": 24.9}, "isochoric_specific_heat_at_298_K_J_per_g_K": 0.219, "mean_on_site_force_constant_N_per_m": {"Ca": 78, "Bi": 92, "Se": 77}, "rms_displacement_along_one_axis_at_298_K_Å": {"Ca": 0.104, "Bi": 0.11, "Se": 0.105}, "rms_displacement_along_one_axis_at_0_K_Å": {"Ca": 0.052, "Bi": 0.037, "Se": 0.045}, "rms_displacement_by_axis_at_298_K_Å": {"Ca": {"c": 0.11, "perpendicular to c": 0.101}, "Bi": {"c": 0.12, "perpendicular to c": 0.105}, "Se": {"c": 0.107, "perpendicular to c": 0.105}}}, "ground_state": {"method": "r²SCAN+rVV10", "program": "dft", "energy_above_hull_meV_per_atom": 19, "magnetic_order": "none"}, "notes_on_the_results": {"notes": ["The zone's boundary is listed only where a wave doubles the cell. The softest mode there has 61% of its kinetic energy on Bi and 35% on Se, and moves the atoms mostly perpendicular to c. Bi moves furthest.", "The spectrum has no gap wider than 6 cm⁻¹."]}, "run_times": {"this_property": ["r²SCAN+rVV10 single point, 9 runs (7 atoms, 128 k-points): 13 to 23 s each on 4 vCPUs (AMD EPYC), summing to 3.0 min.", "r²SCAN+rVV10 single point, 46 runs: from 14 s (14 atoms, 64 k-points) to 1.8 min (28 atoms, 32 k-points) on 16 vCPUs, summing to 39 min.", "r²SCAN DFPT permittivity and Born charges with their ground state (7 atoms, 128 k-points, 432-point k-mesh for the density and further k-points of its own for the field's response): 45 s on 16 vCPUs (AMD EPYC).", "phonopy, phonon spectrum and thermal properties from given force constants (7 atoms): 2 s on 4 vCPUs (Intel Xeon).", "phonopy, phonon density of states from given force constants (7 atoms): 2 s on 4 vCPUs (Intel Xeon).", "phonopy, phonon dispersion from given force constants (7 atoms): 1 s on 4 vCPUs (Intel Xeon).", "Together these used 11 vCPU-hours."]}}